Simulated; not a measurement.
{"title": "A matched pair for the selective deposition of In₂O₃: InCp, with SiMe₃(NMe₂) as the inhibitor, on TiN(100) and on SiO₂", "precursor": "InCp [(cyclopentadienyl)indium]", "inhibitor": "SiMe₃(NMe₂) [(dimethylamino)trimethylsilane]", "co-reactant": "H₂O [water]", "series": ["Selective deposition: each precursor, after SiMe₃(NMe₂) [(dimethylamino)trimethylsilane], on two surfaces. The first is bare TiN(100), and the second is amorphous SiO₂ with 4.1 OH per nm²"], "method": "Plane-wave PAW DFT, on periodic slabs. Learned potentials quenched any glass and proposed the poses and paths, and r²SCAN+rVV10 refined the lowest, so it gives the structures, bond lengths and charges. The other functionals' energies are single points on those structures, with hybrids only where the slab has a gap. A lower pose or path may exist, and only a few sorts of first reaction were searched. On a layer those were up to three sorts at what is left of the surface, and one attack on the inhibitor.", "known_errors": "Such calculations failed our test of whether they predict a measured selectivity. A kinetic rule, which we fixed beforehand, turned their energies into a call of growth on one surface, on the other, or with no selectivity. It was right for 22 of 50 published cases (44%), where always saying “no selectivity” is right for 25. Of the 25 selective cases it got 6 and had 3 backwards, and it called 9 of the other 25 selective. Where all the functionals agreed it was right for 19 of 38. On 24 further cases it got 11, as does that same guess. This tests the slabs, the energies and that rule together, and says nothing of any one energy's accuracy. The simpler comparisons of rates that are given here weren't tested themselves, and neither they nor the methods' agreement should be read as a forecast of whether or where a film grows. Each surface is one small, ideal patch, which is taken to stay as it is. A rate is that of the most reactive site that was found, however scarce, so a face with few such sites can seem as reactive as one with many. Steps, grain boundaries, dirt, later reactions, the precursor's decomposition in the gas and the growth of nuclei are left out, so a ratio of first steps' rates isn't a film's selectivity. This method's transition states missed our check against measurements: r²SCAN+rVV10 put 18 of 19, mostly of small molecules on silicon and metals, lower against the gas than experiments do, and was off by 0.38 eV on average (76% of their mean size, or 3.7 decades in a rate at 250 °C), and rev-vdW-DF2 by 0.30 eV (59%). A second check judged r²SCAN+rVV10's mean errors by pass marks that we fixed beforehand. Its measurements are mostly of small molecules, and its desorptions mostly of weakly bound ones, near 200 K. The 55 free-energy barriers to desorption from metals were 22% off, mostly too high, which passes, but is no better than guessing one value for all (rev-vdW-DF2 was 30% off, mostly too low, and misses). Without Au and Ag r²SCAN+rVV10's error is 32%, which would miss. The 31 on bare oxides and graphite were 18% off, which passes (rev-vdW-DF2 was 29% off, and misses). The 20 prefactors of desorption were 1.5 decades off, mostly too high, which only just passes, but is no better than guessing one value for all. The 16 free-energy barriers to a first reaction on metals were 26% off, mostly too low, which misses (rev-vdW-DF2 was 26% off, mostly too low, and misses). The 14 free-energy barriers to a layer's decomposition on metals were 51% off, mostly too high, which misses, and is no better than guessing one value for all (rev-vdW-DF2 was 50% off, and misses). The worst was four times too high, in a perfect layer that left its fragments no free site, and 3 more layers gave no value. The 10 chances that a precursor reacts at a collision were 4.2 decades off, too high in 8, which misses, and is no better than guessing one value for all (rev-vdW-DF2 was 4.0 decades off, too high in 8, and misses). About half of those references are our estimates from the dose that saturates a face, whereas the calculation is for its best site. The 12 chances that H₂ or CH₄ reacts at a collision with a metal were 1.6 decades off, too high in 12, which passes (rev-vdW-DF2 was 1.0 decades off, too high in 10, and passes). The 43 full layers' densities were 27% off, which misses. On metals the outcome was right for 42 of 43 molecules that react on heating, and 18 of 27 that leave whole, which misses. Another 5 of its slowest cases hadn't ended. No rate was checked for a precursor of Mo, Ru or Hf, on a native oxide, or for any precursor on a layer. The SiO₂ slab isn't in its lowest form. The values here count from the slab as it was prepared, unless they say otherwise.", "definitions": "Energies are electronic ones, in eV, with no zero-point term. A binding energy, a top and a reaction energy count from the surface and the molecule apart, and are negative where they lie lower. A reaction's top is its highest saddle, or what stands in for one, and its products may lie higher still. Its barrier is that top above the whole molecule's bound state, as it's given. No barrier was searched between that state and the gas or a path's start, so the desorption barrier is taken as the binding's size. A reaction's values are those of the site where its path was followed, and its product may lie lower at another. A table of the fastest reaction's rates takes each method's own fastest at each temperature. But on a layer each reaction's way in from the gas was followed too, and gives the top where it's the harder step. A layer's loss counts from the intact layer, with any co-reactant apart. It's that of one of the better-held molecules, so a weaker one may go sooner, and the last ones later. A method that has no value for it is given r²SCAN+rVV10's in the fates. Those and the uptakes are a freshly dosed layer's, before any co-reactant. A star marks what is bound to the surface, and ·H a molecule or ligand that has taken up a hydrogen.", "rates": {"about": "Rates are by transition-state theory, from each named method's energies on r²SCAN+rVV10's structures, with a value for each temperature. The spread is the range of the methods' logarithms. rev-vdW-DF2 and optB88-vdW are close kin, so their agreement shows little. Gases are ideal, with their translation, rigid rotation, symmetry number and spin. Calculated vibrations are r²SCAN+rVV10's harmonic ones, of the whole molecule and of the surface's light atoms that it engages. A small imaginary one counts as real, and any under 50 cm⁻¹ is raised to that. Estimated vibrations come from a rule of ours, which turns a gas's rigid motions into soft vibrations and is fitted to calculated ones, so their prefactors are only typical ones. On 919 calculated states, most of them outside that fit, it misses the free energy's thermal part by 12% on average (about 13-fold in a rate at 280 °C), and by far more with bulky ligands, so it's shifted to match a like calculated state where there is one. For a bulky precursor that is bonded or reacting on an insulator's layer, that shift instead comes from fits of ours to how tightly its structure is held, made on about 4,000 calculated states. With each face left out in turn, they miss those states' thermal part by 5% on average (about threefold in a rate at 250 °C). They're less sure in the most crowded states, and at a top that is no saddle. Every site is taken to cover 0.2 nm², to match the calculated one, to ignore its neighbours and to trap each molecule that strikes it while it's empty. Desorption follows from that by detailed balance. “At once” marks a constant over kT/h, about 10¹³ s⁻¹, where this theory fails and no spread is given. A reaction's rate is how fast an unreacted site is converted for good, if that were its only reaction. A product can fall back until its by-product leaves, or until a further step uses it up, which is assumed to take a second. Only the time that a site spends unreacted is counted, so a rate can exceed that step's. A layer's group that leaves as a molecule counts as lost only once it's in the gas. An H atom that splits off an arriving molecule on a metal is assumed not to return. The rate includes the wait for a molecule, so it can't exceed the collisions, and methods that all reach that limit may still differ on the barrier. Tunnelling, other conformers and a weakly bound molecule's free gliding are left out, so the spread isn't the whole error. These are single steps on an ideal face, and not rates of growth.", "celsius": [150, 250, 350], "pressures_Pa": {"precursor": 10, "inhibitor": 100, "co-reactant": 100}}, "surfaces": {"TiN(100)": {"is": "bare TiN(100)", "work_function_eV": {"r²SCAN+rVV10": 2.79}}, "SiO₂": {"is": "amorphous SiO₂ with 4.1 OH per nm²", "note": "This is one patch of 1.5 nm² of one glass, whose sites differ from each other and from other patches'. It has strained small rings, and hollows about 5 Å deep.", "its_form_here": "These are the values of another form of the surface, 0.02 eV below the prepared one in r²SCAN+rVV10, to which it relaxed once a molecule was taken off.", "slab's_band_edges_from_the_vacuum_eV": {"r²SCAN+rVV10": {"highest_filled": -7.92, "lowest_empty": -1.73}, "HSE06-D3(BJ)": {"highest_filled": -8.86, "lowest_empty": -1.55}}}}, "precursor_on_the_clean_surfaces": {"TiN(100)": {"cell": "1.16 nm², 104 atoms before the gas, 3×3 k-points and 510 eV", "doubts": ["Some of these results are doubtful; see the notes after them."], "whole_molecule": {"shortest_distances_Å": {"its C to the face's Ti": 2.96}, "bader_charge_of_the_bound_molecule_e": -0.02, "binding_energy_eV": {"r²SCAN+rVV10": -0.78, "rev-vdW-DF2": -0.66, "optB88-vdW": -0.79, "spread": "0.13 eV (17%)"}, "vibrations": "calculated", "desorption": {"log10_prefactor_per_second_at_250_C": 16.0, "log10_rate_constant_per_second": {"r²SCAN+rVV10": [8.0, 9.5, 10.5], "rev-vdW-DF2": [9.4, 10.7, 11.5], "optB88-vdW": [7.8, 9.4, 10.5], "spread": [1.6, 1.3, 1.0]}}}, "fastest_reaction_by_r²SCAN+rVV10_at_250_C": {"equation": "InCp → In* + C₅H₅*", "doubts": ["Its top is the highest structure on the lowest way through all that DFT's search calculated, and may be no true saddle.", "Some of these results are doubtful; see the notes after them."], "sort": "scission of its In–C₅H₅ bond", "lengths_at_its_top_Å": {"In–C, parting": 3.72}, "bader_charge_of_the_gas's_atoms_at_its_end_e": -0.62, "barrier_eV": {"r²SCAN+rVV10": 0.29, "rev-vdW-DF2": 0.41, "optB88-vdW": 0.39, "spread": "0.12 eV (41%)"}, "top_eV": {"r²SCAN+rVV10": -0.49, "rev-vdW-DF2": -0.25, "optB88-vdW": -0.4, "spread": "0.24 eV (49%)"}, "reaction_energy_eV": {"r²SCAN+rVV10": -1.28, "rev-vdW-DF2": -0.99, "optB88-vdW": -1.15, "spread": "0.29 eV (23%)"}, "vibrations": "calculated", "log10_prefactor_per_second_at_250_C": 12.3, "notes_on_the_results": {"doubts": ["An approximate top stands in for its transition state, so its rate is rough. By r²SCAN+rVV10 at 250 °C its product mostly falls back, so its rate rests on the assumed further step, and would be higher if that is quicker."]}}, "log10_rate_of_the_fastest_reaction_per_site_per_second": {"r²SCAN+rVV10": [2.4, -0.4, -2.3], "rev-vdW-DF2": [-1.1, -3.2, -4.6], "optB88-vdW": [0.8, -1.7, -3.4], "spread": [3.5, 2.8, 2.3]}, "other_reactions": [{"equation": "InCp → C₅H₄In* + H*, by C–H scission, with the H going to the face's N", "r²SCAN+rVV10": {"top_eV": 0.37, "reaction_energy_eV": 0.18}, "notes_on_the_results": {"doubts": ["At 250 °C its product mostly falls back."]}}, {"equation": "InCp → C₅H₄In* + H*, by C–H scission, on the face's metal atoms", "r²SCAN+rVV10": {"top_eV": 0.74, "reaction_energy_eV": -0.07}}], "notes_on_the_results": {"doubts": ["The program warned of the electronic state or energy of the bound molecule (density in vacuum)."]}}}, "inhibitor_on_the_clean_surfaces": {"TiN(100)": {"cell": "1.16 nm², 104 atoms before the gas, 3×3 k-points and 510 eV", "whole_molecule": {"shortest_distances_Å": {"its N to the face's Ti": 2.53}, "its_most_stretched_bond": "Si–N, by 3%", "bader_charge_of_the_bound_molecule_e": -0.07, "binding_energy_eV": {"r²SCAN+rVV10": -1.21, "rev-vdW-DF2": -0.98, "optB88-vdW": -1.16, "spread": "0.23 eV (19%)"}, "vibrations": "calculated", "desorption": {"log10_prefactor_per_second_at_250_C": 19.3, "log10_rate_constant_per_second": {"r²SCAN+rVV10": [6.1, 8.7, 10.4], "rev-vdW-DF2": [8.9, 10.9, 12.2], "optB88-vdW": [6.8, 9.2, 10.8], "spread": [2.8, 2.2, 1.8]}}}, "fastest_reaction_by_r²SCAN+rVV10_at_250_C": {"equation": "SiMe₃(NMe₂) → C₅H₁₄NSi* + H*, by C–H scission, on the face's metal atoms", "doubts": ["Some of these results are doubtful; see the notes after them."], "sort": "scission of one of its C–H bonds on the face's metal atoms", "lengths_at_its_top_Å": {"C–H, parting": 1.67}, "bader_charge_of_the_gas's_atoms_at_its_end_e": -1.1, "barrier_eV": {"r²SCAN+rVV10": 1.55, "rev-vdW-DF2": 1.55, "optB88-vdW": 1.56, "spread": "0.01 eV (1%)"}, "top_eV": {"r²SCAN+rVV10": 0.33, "rev-vdW-DF2": 0.57, "optB88-vdW": 0.41, "spread": "0.24 eV (73%)"}, "vibrations": "calculated", "log10_prefactor_per_second_at_250_C": 12.3, "notes_on_the_results": {"doubts": ["By r²SCAN+rVV10 at 250 °C its H could return within a second, so its rate holds only if that H is carried off."]}}, "log10_rate_of_the_fastest_reaction_per_site_per_second": {"r²SCAN+rVV10": [-4.5, -4.0], "rev-vdW-DF2": [-7.8, -6.7, -5.9], "optB88-vdW": [-5.9, -4.6]}, "other_reactions": [{"equation": "SiMe₃(NMe₂) → C₅H₁₄NSi* + H*, by C–H scission, with the H going to the face's N", "r²SCAN+rVV10": {"top_eV": -0.11}, "notes_on_the_results": {"doubts": ["At 250 °C its product mostly falls back."]}}, {"equation": "SiMe₃(NMe₂) → SiMe₃* + NMe₂*", "r²SCAN+rVV10": {"top_eV": 0.04}, "notes_on_the_results": {"doubts": ["At 250 °C its product mostly falls back."]}}]}, "SiO₂": {"cell": "1.45 nm², 101 atoms before the gas, 1×1 k-points and 540 eV", "whole_molecule": {"shortest_distances_Å": {"its N to the face's H": 1.61}, "its_most_stretched_bond": "Si–N, by 3%", "bader_charge_of_the_bound_molecule_e": 0.12, "binding_energy_eV": {"r²SCAN+rVV10": -1.08, "rev-vdW-DF2": -1.06, "optB88-vdW": -1.3, "HSE06-D3(BJ)": -1.18, "ωB97M-V": -1.06, "spread": "0.24 eV (22%)"}, "vibrations": "calculated", "desorption": {"log10_prefactor_per_second_at_250_C": 18.4, "log10_rate_constant_per_second": {"r²SCAN+rVV10": [6.5, 8.8, 10.3], "rev-vdW-DF2": [6.8, 9.0, 10.5], "optB88-vdW": [4.0, 6.7, 8.6], "HSE06-D3(BJ)": [5.4, 7.9, 9.6], "ωB97M-V": [6.9, 9.1, 10.6], "spread": [2.9, 2.4, 2.0]}}}, "fastest_reaction_by_r²SCAN+rVV10_at_250_C": {"equation": "O–H* + SiMe₃(NMe₂) → O–SiMe₃* + HNMe₂", "doubts": ["Some of these results are doubtful; see the notes after them."], "sort": "exchange of its NMe₂ with the face's O–H", "lengths_at_its_top_Å": {"O–H, parting": 2.16, "H–N, forming": 1.02, "Si–O, forming": 1.93}, "barrier_eV": {"r²SCAN+rVV10": 0.45, "rev-vdW-DF2": 0.48, "optB88-vdW": 0.43, "HSE06-D3(BJ)": 0.54, "ωB97M-V": 0.38, "spread": "0.16 eV (36%)"}, "top_eV": {"r²SCAN+rVV10": -0.64, "rev-vdW-DF2": -0.59, "optB88-vdW": -0.87, "HSE06-D3(BJ)": -0.64, "ωB97M-V": -0.68, "spread": "0.28 eV (44%)"}, "reaction_energy_with_the_by_product_in_the_gas_eV": {"r²SCAN+rVV10": -0.99, "rev-vdW-DF2": -0.92, "optB88-vdW": -1.02, "HSE06-D3(BJ)": -1.01, "ωB97M-V": -1.0, "spread": "0.10 eV (10%)"}, "desorption_barrier_of_the_by_product_eV": {"r²SCAN+rVV10": 0.51, "rev-vdW-DF2": 0.47, "optB88-vdW": 0.66, "HSE06-D3(BJ)": 0.54, "ωB97M-V": 0.54, "spread": "0.19 eV (37%)"}, "vibrations": "calculated", "log10_prefactor_per_second_at_250_C": 12.1, "notes_on_the_results": {"doubts": ["An approximate top stands in for its transition state, so its rate is rough.", "Its top is a saddle that a separate search of ours found, and wasn't converged again here."]}}, "log10_rate_of_the_fastest_reaction_per_site_per_second": {"r²SCAN+rVV10": [4.4, 3.3, 2.6], "rev-vdW-DF2": [3.8, 2.8, 2.2], "optB88-vdW": [5.2, 5.1, 4.4], "HSE06-D3(BJ)": [4.1, 3.3, 2.6], "ωB97M-V": [4.8, 3.7, 2.9], "spread": [1.4, 2.3, 2.2]}}}, "inhibitor_layers": {"TiN(100)": {"form": "a layer of SiC₅H₁₄N from SiMe₃(NMe₂), held by C–Ti and N–Ti bonds (SiMe₃(NMe₂) → SiC₅H₁₄N* + ½ H₂)", "doubts": ["Some of these results are doubtful; see the notes after them."], "molecules_in_the_cell": 4, "molecules_per_nm2": 2.2, "height_Å": 5.5, "bonds_to_the_face": {"C–Ti": {"for_each_molecule": 1.0, "mean_Å": 2.22}, "N–Ti": {"for_each_molecule": 1.0, "mean_Å": 2.41}}, "share_of_the_face_hidden_from_above": 0.92, "widest_opening_from_above_Å": 1.5, "widest_opening_with_one_missing_Å": 5.3, "energy_of_adding_the_first_eV": {"r²SCAN+rVV10": -0.99, "rev-vdW-DF2": -0.67, "optB88-vdW": -0.88, "spread": "0.32 eV (32%)"}, "notes_on_the_results": {"doubts": ["By r²SCAN+rVV10 this form wouldn't be taken up in 100 s at 100 Pa and then stay for a second, between 100 and 300 °C, so the layer may not form.", "The program warned of the cell with 1 molecule (density in vacuum).", "The program warned of the cell with 2 molecules (density in vacuum).", "The program warned of the cell with 3 molecules (density in vacuum).", "The program warned of the cell with 4 molecules (density in vacuum).", "The program warned of the cell with 5 molecules (density in vacuum).", "The program warned of the layer with a hole (density in vacuum)."]}}, "SiO₂": {"form": "a layer of SiC₃H₉ from SiMe₃(NMe₂), held by Si–O bonds, in place of some of the face's H (SiMe₃(NMe₂) + H* → SiC₃H₉* + C₂H₇N)", "molecules_in_the_cell": 4, "molecules_per_nm2": 2.8, "height_Å": 3.1, "bonds_to_the_face": {"Si–O": {"for_each_molecule": 1.0, "mean_Å": 1.67}}, "share_of_the_face_hidden_from_above": 0.79, "widest_opening_from_above_Å": 3.2, "widest_opening_with_one_missing_Å": 5.1, "face's_protons_left_in_the_cell": {"O–H": 2}, "energy_of_adding_the_first_eV": {"r²SCAN+rVV10": -1.06, "rev-vdW-DF2": -0.97, "optB88-vdW": -1.11, "HSE06-D3(BJ)": -1.12, "ωB97M-V": -1.06, "spread": "0.15 eV (14%)"}, "loss_by_heat": {"equation": "C₃H₉OSi* + H* → C₃H₁₀OSi", "doubts": ["Some of these results are doubtful; see the notes after them."], "top_eV": {"r²SCAN+rVV10": 1.49, "rev-vdW-DF2": 1.39, "optB88-vdW": 1.46, "HSE06-D3(BJ)": 1.59, "ωB97M-V": 1.52, "spread": "0.20 eV (13%)"}, "reaction_energy_with_the_by_product_in_the_gas_eV": {"r²SCAN+rVV10": 2.16, "rev-vdW-DF2": 1.95, "optB88-vdW": 2.21, "HSE06-D3(BJ)": 2.31, "ωB97M-V": 2.17, "spread": "0.36 eV (17%)"}, "vibrations": "calculated and estimated", "log10_rate_per_molecule_per_second": {"r²SCAN+rVV10": [-5.6, -1.4, 1.1], "rev-vdW-DF2": [-3.7, -0.4, 1.9], "optB88-vdW": [-6.0, -1.5, 1.2], "HSE06-D3(BJ)": [-7.2, -2.5, 0.2], "ωB97M-V": [-5.7, -1.7, 0.8], "spread": [3.5, 2.1, 1.7]}, "notes_on_the_results": {"doubts": ["Its top has no imaginary vibration among the atoms that were moved, so it's very flat, or needs more of the face to move.", "A path with a saddle 0.28 eV lower was passed over, for its poorer product or its other stages.", "The step C₃H₉OSi* + H* → C₃H₁₀OSi uses up a cell's 2 remaining acidic H, so by itself it can take at most 2 of its 4 molecules, and only thins the layer.", "The layer is crowded, in that its weakest molecule gains 0.4 eV less than a lone one in r²SCAN+rVV10. Any one molecule's loss can relieve that, so a fast loss may only thin the layer."]}}, "loss_by_H₂O": {"equation": "C₃H₉Si* + H₂O → C₃H₁₀OSi + H*", "doubts": ["Some of these results are doubtful; see the notes after them."], "top_eV": {"rev-vdW-DF2": 1.15, "HSE06-D3(BJ)": 1.27, "ωB97M-V": 1.22}, "reaction_energy_with_the_by_product_in_the_gas_eV": {"rev-vdW-DF2": 0.29, "optB88-vdW": 0.51, "HSE06-D3(BJ)": 0.46, "ωB97M-V": 0.45}, "vibrations": "calculated", "log10_rate_per_molecule_per_second": {"rev-vdW-DF2": [-12.5, -9.8], "HSE06-D3(BJ)": [-14.0, -11.0, -9.0], "ωB97M-V": [-13.4, -10.5, -8.6]}, "notes_on_the_results": {"doubts": ["The layer is crowded, in that its weakest molecule gains 0.4 eV less than a lone one in r²SCAN+rVV10. Any one molecule's loss can relieve that, so a fast loss may only thin the layer."]}}}}, "precursor_on_a_full_layer": {"TiN(100)": "It wasn't calculated, since this layer isn't shown to stay at any of these temperatures, by any of the methods.", "SiO₂": {"note": "These take the layer as given, though r²SCAN+rVV10 doesn't show it to stay at 350 °C.", "cell": "1.45 nm², with 149 atoms in the slab and its layer, 1×1 k-points and a cutoff of 540 eV", "whole_molecule": {"shortest_distances_Å": {"its H to the face's O": 2.38}, "height_of_its_In_above_the_undisturbed_layer's_highest_heavy_atom_Å": 1.4, "bader_charge_of_the_bound_molecule_e": 0.03, "binding_energy_eV": {"r²SCAN+rVV10": -0.44, "rev-vdW-DF2": -0.38, "optB88-vdW": -0.58, "HSE06-D3(BJ)": -0.48, "ωB97M-V": -0.52, "spread": "0.20 eV (45%)"}, "vibrations": "estimated", "desorption": {"log10_prefactor_per_second_at_250_C": 16.1, "log10_rate_constant_per_second": {"r²SCAN+rVV10": [12.2, 13.0, "at once"], "rev-vdW-DF2": ["at once", "at once", "at once"], "optB88-vdW": [10.5, 11.6, 12.3], "HSE06-D3(BJ)": [11.7, 12.6, 13.1], "ωB97M-V": [11.2, 12.2, 12.8]}}}, "fastest_reaction_by_r²SCAN+rVV10_at_250_C": {"equation": "O–H* + InCp → O–In* + CpH", "sort": "exchange of its C₅H₅ with the face's O–H", "lengths_at_its_top_Å": {"O–H, parting": 1.25, "H–C, forming": 1.41, "In–O, forming": 2.27}, "barrier_eV": {"r²SCAN+rVV10": 1.54, "rev-vdW-DF2": 1.59, "optB88-vdW": 1.54, "HSE06-D3(BJ)": 1.58, "ωB97M-V": 1.64, "spread": "0.10 eV (6%)"}, "top_eV": {"r²SCAN+rVV10": 1.1, "rev-vdW-DF2": 1.22, "optB88-vdW": 0.95, "HSE06-D3(BJ)": 1.1, "ωB97M-V": 1.12, "spread": "0.27 eV (25%)"}, "reaction_energy_with_the_by_product_in_the_gas_eV": {"r²SCAN+rVV10": 0.21, "rev-vdW-DF2": 0.21, "optB88-vdW": 0.05, "HSE06-D3(BJ)": 0.13, "ωB97M-V": 0.03, "spread": "0.18 eV (86%)"}, "desorption_barrier_of_the_by_product_eV": {"r²SCAN+rVV10": 0.28, "rev-vdW-DF2": 0.25, "optB88-vdW": 0.37, "HSE06-D3(BJ)": 0.32, "ωB97M-V": 0.32, "spread": "0.12 eV (43%)"}, "vibrations": "estimated", "log10_prefactor_per_second_at_250_C": 12.2}, "log10_rate_of_the_fastest_reaction_per_site_per_second": {"r²SCAN+rVV10": [-12.5, -10.1, -8.4], "rev-vdW-DF2": [-13.8, -11.2, -9.3], "optB88-vdW": [-10.7, -8.6, -7.2], "HSE06-D3(BJ)": [-12.5, -10.1, -8.4], "ωB97M-V": [-12.7, -10.3, -8.6], "spread": [3.1, 2.6, 2.1]}, "other_reactions": [{"equation": "O–[C₃H₉Si]* + InCp → O–In* + [C₃H₉Si]C₅H₅, where the inhibitor's group is in square brackets", "r²SCAN+rVV10": {"top_eV": 2.07, "reaction_energy_with_the_by_product_in_the_gas_eV": 1.25}}]}}, "precursor_on_a_layer_with_one_molecule_missing": {"TiN(100)": "It wasn't calculated, since this layer isn't shown to stay at any of these temperatures, by any of the methods.", "SiO₂": {"note": "These take the layer as given, though r²SCAN+rVV10 doesn't show it to stay at 350 °C.", "cell": "1.45 nm², with 137 atoms in the slab and its layer, 1×1 k-points and a cutoff of 540 eV", "whole_molecule": {"shortest_distances_Å": {"its In to the face's O": 3.32}, "height_of_its_In_above_the_undisturbed_layer's_highest_heavy_atom_Å": 0.5, "bader_charge_of_the_bound_molecule_e": 0.03, "binding_energy_eV": {"r²SCAN+rVV10": -0.58, "rev-vdW-DF2": -0.54, "optB88-vdW": -0.76, "HSE06-D3(BJ)": -0.66, "ωB97M-V": -0.67, "spread": "0.22 eV (38%)"}, "vibrations": "estimated", "desorption": {"log10_prefactor_per_second_at_250_C": 16.1, "log10_rate_constant_per_second": {"r²SCAN+rVV10": [10.5, 11.6, 12.3], "rev-vdW-DF2": [11.0, 12.0, 12.6], "optB88-vdW": [8.4, 9.9, 10.9], "HSE06-D3(BJ)": [9.5, 10.8, 11.6], "ωB97M-V": [9.5, 10.8, 11.6], "spread": [2.6, 2.1, 1.7]}}}, "fastest_reaction_by_r²SCAN+rVV10_at_250_C": {"equation": "O–H* + InCp → O–In* + CpH", "sort": "exchange of its C₅H₅ with the face's O–H", "lengths_at_its_top_Å": {"O–H, parting": 1.24, "H–C, forming": 1.4, "In–O, forming": 2.29}, "barrier_eV": {"r²SCAN+rVV10": 0.9, "rev-vdW-DF2": 0.86, "optB88-vdW": 0.86, "HSE06-D3(BJ)": 0.92, "ωB97M-V": 1.13, "spread": "0.27 eV (30%)"}, "top_eV": {"r²SCAN+rVV10": 0.32, "rev-vdW-DF2": 0.32, "optB88-vdW": 0.1, "HSE06-D3(BJ)": 0.26, "ωB97M-V": 0.47, "spread": "0.37 eV (116%)"}, "reaction_energy_with_the_by_product_in_the_gas_eV": {"r²SCAN+rVV10": 0.22, "rev-vdW-DF2": 0.25, "optB88-vdW": 0.11, "HSE06-D3(BJ)": 0.15, "ωB97M-V": 0.14, "spread": "0.14 eV (64%)"}, "desorption_barrier_of_the_by_product_eV": {"r²SCAN+rVV10": 0.51, "rev-vdW-DF2": 0.5, "optB88-vdW": 0.67, "HSE06-D3(BJ)": 0.57, "ωB97M-V": 0.55, "spread": "0.17 eV (33%)"}, "vibrations": "calculated and estimated", "log10_prefactor_per_second_at_250_C": 12.8}, "log10_rate_of_the_fastest_reaction_per_site_per_second": {"r²SCAN+rVV10": [-2.5, -1.9, -1.5], "rev-vdW-DF2": [-2.5, -1.9, -1.5], "optB88-vdW": [0.1, 0.2, 0.3], "HSE06-D3(BJ)": [-1.8, -1.4, -1.0], "ωB97M-V": [-4.3, -3.4, -2.7], "spread": [4.4, 3.6, 3.0]}, "other_reactions": [{"equation": "O–[C₃H₉Si]* + InCp → O–In* + [C₃H₉Si]C₅H₅, where the inhibitor's group is in square brackets", "r²SCAN+rVV10": {"top_eV": 2.06, "reaction_energy_with_the_by_product_in_the_gas_eV": 1.38}}]}}, "comparison": {"about": "These are calculated steps on ideal slabs, and no forecast of whether or where a film grows, even where the methods agree. A rule that we built on such steps called 22 of 50 published cases of selective deposition rightly (44%), where always saying “no selectivity” gets 25. What follows comes from the same states as the rates above. The precursor's uptake is how often an empty site gains it for at least a second. Where the bound molecule stays that long, every collision is assumed to count, less any that a calculated saddle before that state turns back. Otherwise it's the collisions times the chance of its likeliest reaction that leaves its central atom there. It has a range where a product can fall back or carry that atom off, or where the whole molecule, if it ignored its neighbours, would fill most sites but leaves within a second, as the further step that uses that state up takes a second or no time. Where r²SCAN+rVV10 has a by-product leave within that second, its calculated exit is the further step, and gives no range. By our own criterion the inhibitor stays where a lone molecule takes the layer's form within 100 s at 100 Pa, and then can't return to the gas within a second. A form that loses an H to a metal, or an acidic one to a bare metallic nitride's N or a metal's adsorbed O (whose hop to the metal is assumed), stays instead unless it's over 0.2 eV uphill in free energy, with that H adsorbed or gone as H₂ at 0.1 Pa, and always where we lack the H's energy. The layer is then taken to be complete, unless heat removes one of its molecules, or takes one over the top of a scission on a metal (other than a β hydrogen's), within a second, which may only thin it, and the precursor then has no rate. Nor has it where a form that wouldn't last crosses such a top, or loses one of two fragments other than H, sooner than it returns to the gas. Otherwise, where no form stays the surface is taken to be clean, though a few molecules may still break there, and where only another form does, whose layer wasn't calculated, the precursor has no rate. A layer is full by our own cut-off on what a further molecule gains, and a missing molecule's site is as it was before the inhibitor came. Further bonds, cross-links and reactions of a molecule's leftover ligands are left out, and only a few sorts of loss were searched. A form that has given off a by-product is assumed not to return, though on a hydroxylated oxide it might, by taking a neighbouring OH's proton.", "the_inhibitor's_fate": {"TiN(100)": {"r²SCAN+rVV10": ["reacts too slowly to stay", "reacts too slowly to stay", "reacts too slowly to stay"], "rev-vdW-DF2": ["reacts too slowly to stay", "reacts too slowly to stay", "reacts too slowly to stay"], "optB88-vdW": ["reacts too slowly to stay", "reacts too slowly to stay", "reacts too slowly to stay"]}, "SiO₂": {"r²SCAN+rVV10": ["stays", "stays", "is thinned by heat"], "rev-vdW-DF2": ["stays", "stays", "is thinned by heat"], "optB88-vdW": ["stays", "stays", "is thinned by heat"], "HSE06-D3(BJ)": ["stays", "stays", "is thinned by heat"], "ωB97M-V": ["stays", "stays", "is thinned by heat"]}}, "log10_of_the_precursor's_uptake_on_TiN(100)_over_that_on_SiO₂": {"without the inhibitor": {"r²SCAN+rVV10": ["0.8 to 2.7", "-1.9 to 2.6", "-3.7 to 2.2"], "rev-vdW-DF2": ["-2.3 to 1.4", "-4.4 to 1.0", "-5.8 to 0.7"], "optB88-vdW": ["-2.9 to 0.3", "-4.9 to 0.3", "-6.3 to 0.1"], "spread": [3.7, 3.0, 2.6]}}, "at_250_C": {"the inhibitor": "By r²SCAN+rVV10, on TiN(100) the inhibitor reacts too slowly to stay, and on SiO₂ it stays. On TiN(100) the inhibitor would react in about 10^4.5 s, so a longer dose or a slightly lower barrier would leave some of it. On SiO₂ the inhibitor's own barrier is rough, as its top is no saddle. On SiO₂ heat removes a better-held molecule of the layer in very roughly 10^1 s (C₃H₉OSi* + H* → C₃H₁₀OSi, +2.2 eV), but that uses up the acidic H, and so only thins it. What that leaves can differ from the calculated gap. On SiO₂ one more molecule would still lower the free energy, by about 0.5 eV. On SiO₂ our full layer is denser than most measured trimethylsilyl layers on silica, so a real one may block far less.", "without the inhibitor": "By r²SCAN+rVV10, on TiN(100) the precursor is taken up by reacting (InCp → In* + C₅H₅*), at very roughly 10^0 s⁻¹, or at very roughly 10^4 s⁻¹ if that product, which can fall back, is used up at once. On TiN(100) the top is approximate, so the rate is rough. On SiO₂ the precursor is taken up by reacting (O–H* + InCp → O–In* + CpH), at about 10^1 s⁻¹. Its calculated uptake is left undecided between the two by all 3 methods."}}, "run_times": {"about": "Measured hours of all the calculations that this pair draws on, most of which other records share. A card is a GPU.", "programs": ["dft", "dft", "PET-MAD-S 1.6.0", "simple-dftd3 1.7"], "r²SCAN+rVV10": {"core_hours": 922.09}, "rev-vdW-DF2": {"core_hours": 82.12}, "optB88-vdW": {"core_hours": 79.39}, "HSE06-D3(BJ)": {"core_hours": 32.4, "card_hours": 0.13}, "ωB97M-V": {"core_hours": 94.48, "card_hours": 0.23}, "searches, and other runs": {"core_hours": 398.13, "card_hours": 0.18}}}